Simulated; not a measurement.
{"formula": "TiRhPdCu", "space_group": "Pmmm", "property": "relaxed structure and formation energy", "method": {"name": "r²SCAN", "program": "dft", "known_error": "On alloys and other crystals with few anions or none in our tests, it missed measured formation enthalpies by 0.05 eV per atom and volumes by 1.5% on average. Its competing phases and elements may have used any of our builds. Put on one zero, their energies agreed within 0.13 meV per atom in nine of ten, but about one magnetic run in fifty ended in another state."}, "notes": ["A learned potential took the relaxation's first steps, and DFT finished it. No distortion of lower symmetry was looked for, except any that an order of spins or orbitals brings, so the crystal may be unstable against one.", "The hull is built from a list of measured and predicted phases of these elements, in the same method. Most of those were relaxed by a learned potential and then loosely by DFT, which in a few left the potential's cell as it was.", "In our tests the cohesive energies of 22 transition metals missed by 0.4 eV per atom on average, and a compound carries its elements' errors in proportion.", "The states at the Fermi level are averaged over about 0.1 eV.", "The formation energy is relative to ω-Ti (lower in r²SCAN than its usual form), fcc Rh, fcc Pd (ferromagnetic in r²SCAN, unlike the real metal; the moments lower that metal by about 10 meV per Pd atom) and fcc Cu.", "Our list of phases has no other structure of this formula, so none was compared."], "values": {"formation_energy_eV_per_atom": -0.581, "energy_above_hull_meV_per_atom": 1, "cohesive_energy_eV_per_atom": 5.11, "band_gap_eV": 0.0, "states_at_fermi_level_per_eV_per_atom": 0.19, "unenhanced_sommerfeld_coefficient_mJ_per_K2_per_mol_of_atoms": 0.46, "density_g_per_cm3": 9.72, "volume_Å3_per_atom": 13.69, "magnetic_order": "none", "dimensions_of_bonding": 3, "is_polar": false, "nearest_neighbours_Å": {"Pd–Cu": 2.6, "Ti–Rh": 2.6}, "neighbours": {"Ti": "4 Rh at 2.60 Å, 4 Pd at 2.69 Å and 4 Cu at 2.80 Å [cuboctahedron]", "Rh": "4 Ti at 2.60 Å, 4 Cu at 2.69 Å and 4 Pd at 2.80 Å [cuboctahedron]", "Pd": "4 Cu at 2.60 Å, 4 Ti at 2.69 Å and 4 Rh at 2.80 Å [cuboctahedron]", "Cu": "4 Pd at 2.60 Å, 4 Rh at 2.69 Å and 4 Ti at 2.80 Å [cuboctahedron]"}, "shortest_distances_of_other_pairs_Å": {"Ti–Ti": 3.5, "Rh–Rh": 3.5, "Pd–Pd": 3.5, "Cu–Cu": 3.5}, "lowest_mixture_of_other_formulas": [{"formula": "Ti2Rh3Cu", "space_group": "P-3m1", "share_of_atoms": 0.5, "formation_energy_eV_per_atom": -0.725, "structure_is_from": "Alexandria"}, {"formula": "TiPd3", "space_group": "P6_3/mmc", "share_of_atoms": 0.333, "formation_energy_eV_per_atom": -0.658, "structure_is_from": "the Materials Project"}, {"formula": "Cu", "share_of_atoms": 0.167}], "energy_above_that_mixture_meV_per_atom": 1}, "structure": {"cell": {"a": 3.496, "b": 3.842, "c": 4.078}, "sites": [["Ti", "1a", 0, 0, 0], ["Rh", "1f", 0.5, 0.5, 0], ["Pd", "1d", 0.5, 0, 0.5], ["Cu", "1g", 0, 0.5, 0.5]], "relaxed_in": "r²SCAN", "before_relaxation": {"source": "a calculated one from the Alexandria database", "space_group": "Pmmm", "cell": {"a": 3.536, "b": 3.874, "c": 4.125}, "sites": [["Ti", "1a", 0, 0, 0], ["Rh", "1f", 0.5, 0.5, 0], ["Pd", "1d", 0.5, 0, 0.5], ["Cu", "1g", 0, 0.5, 0.5]]}}, "notes_on_the_results": {"notes": ["No lower state came from starting with parallel spins.", "Its electrons could fill whole bands, but these overlap the next by at least 1.35 eV."]}, "run_times": {"relaxation_and_ground_state": ["The learned potential PET-MAD, first guess at the structure, which DFT may not use (4 atoms): 15 s on 4 vCPUs (AMD EPYC).", "r²SCAN single point, 4 runs (4 atoms): from 7 s to 9 s (both of those: 588 k-points, spin-polarised, light settings) on 4 vCPUs (AMD EPYC), summing to 33 s.", "r²SCAN relaxation (4 atoms, 672 k-points, 6 steps): 18 s on 4 vCPUs (AMD EPYC).", "r²SCAN relaxation (4 atoms, 3,900 k-points, 5 steps): 16 s on 16 vCPUs (AMD EPYC).", "r²SCAN single point with band energies (4 atoms, 784 k-points, bands at 608 k-points): 16 s on 4 vCPUs (AMD EPYC).", "Together these used 9.7 vCPU-minutes."]}}